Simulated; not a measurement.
{"formula": "Pr2Ru3Ge5", "space_group": "P4/mnc", "property": "relaxed structure and formation energy", "method": {"name": "r²SCAN", "program": "our DFT code", "known_error": "On compounds of trivalent lanthanides with 4f in the core in our tests, it missed measured volumes by 1.5% and five formation enthalpies by 0.1 eV per atom on average. Its competing phases and elements may have used any of our builds. Put on one zero, their energies agreed within 0.13 meV per atom in nine of ten, but about one magnetic run in fifty ended in another state."}, "notes": ["A learned potential took the relaxation's first steps, and DFT finished it. No distortion of lower symmetry was looked for, except any that an order of spins or orbitals brings, so the crystal may be unstable against one.", "The hull is built from a list of measured and predicted phases of these elements, in the same method. Most of those were relaxed by a learned potential and then loosely by DFT, which in a few left the potential's cell as it was.", "The states at the Fermi level are averaged over about 0.1 eV.", "A label such as Ru1 counts that element's sites, in the structure's order.", "The formation energy is relative to double hcp Pr, hcp Ru and diamond Ge.", "Pr is calculated as trivalent, with its 4f electrons held in the core, so their moment and levels are left out. Its PAW file is pslibrary's, regenerated with an added f projector that was set by agreement with VASP.", "Holding 4f in the core leaves false steps in formation energy from one lanthanide to the next. The energy above the hull mostly cancels these steps. A frozen 4f shell overstates the lanthanides' contraction."], "values": {"formation_energy_eV_per_atom": -0.666, "energy_above_hull_meV_per_atom": 0, "band_gap_eV": 0.0, "states_at_fermi_level_per_eV_per_atom": 0.31, "unenhanced_sommerfeld_coefficient_mJ_per_K2_per_mol_of_atoms": 0.73, "density_g_per_cm3": 8.67, "volume_Å3_per_atom": 18.17, "magnetic_order_without_4f_moments": "none", "dimensions_of_bonding": 3, "is_polar": false, "nearest_neighbours_Å": {"Ru–Ge": 2.5, "Pr–Ge": 2.91}, "neighbours": {"Pr": "9 Ge at 2.91 to 3.26 Å, 5 Ru (2 at 3.31, 2 at 3.39 and 1 at 3.64 Å) and 2 Pr at 3.83 Å [2 more Ru at 3.79 Å]", "Ru1": "6 Ge (4 at 2.50 and 2 at 2.73 Å), 2 Ru at 2.96 Å and 4 Pr at 3.39 Å", "Ru2": "6 Ge at 2.52 to 2.57 Å, 2 Ru at 2.98 Å and 2 Pr at 3.31 Å", "Ge1": "4 Ru at 2.52 Å, 1 Ge at 2.77 Å and 4 Pr at 3.13 Å", "Ge2": "3 Ru (2 at 2.56 and 1 at 2.73 Å), 4 Ge (2 at 2.68 and 2 at 2.96 Å) and 4 Pr (2 at 3.25 and 2 at 3.26 Å)", "Ge3": "4 Ru (2 at 2.50, 1 at 2.53 and 1 at 2.57 Å), 2 Ge at 2.68 Å and 3 Pr (1 at 2.91 and 2 at 3.15 Å)"}, "lowest_mixture_of_other_formulas": [{"formula": "PrRuGe3", "space_group": "I4mm", "share_of_atoms": 0.5, "formation_energy_eV_per_atom": -0.612, "structure_is_by_analogy": true}, {"formula": "PrRu2Ge2", "space_group": "I4/mmm", "share_of_atoms": 0.5, "formation_energy_eV_per_atom": -0.711, "structure_is_from": "the Materials Project"}], "energy_above_that_mixture_meV_per_atom": -5}, "measured": ["Measured at 298 K: a = 11.020 Å and c = 5.853 Å (Bugaris et al., Journal of the American Chemical Society, 2017; COD 4125883). The relaxed volume is 2.2% larger. In the measured cell, the relaxed fractional coordinates put every atom within 0.06 Å of its measured place.", "Measured: volume 17.77 Å³/atom (298 K, diffraction)."], "structure": {"cell": {"a": 11.076, "c": 5.923}, "sites": [["Pr", "8h", 0.0704, 0.2342, 0], ["Ru", "4d", 0, 0.5, 0.25], ["Ru", "8h", 0.3557, 0.6238, 0], ["Ge", "4e", 0, 0, 0.2661], ["Ge", "8g", 0.1745, 0.6745, 0.25], ["Ge", "8h", 0.18, 0.4727, 0]], "relaxed_in": "r²SCAN", "before_relaxation": {"source": "a measured one from the Crystallography Open Database", "space_group": "P4/mnc", "cell": {"a": 11.02, "c": 5.853}, "sites": [["Pr", "8h", 0.07, 0.2356, 0], ["Ru", "4d", 0, 0.5, 0.25], ["Ru", "8h", 0.3568, 0.6233, 0], ["Ge", "4e", 0, 0, 0.2565], ["Ge", "8g", 0.1758, 0.6758, 0.25], ["Ge", "8h", 0.1805, 0.472, 0]]}}, "notes_on_the_results": {"notes": ["Another structure of this formula, one from the Materials Project in space group Ibam, lies 2 meV per atom below the crystal, which counts as a tie, and has nearly the same volume.", "The relaxed crystal is itself among the listed phases, and the Materials Project or the COD lists a sample in its space group.", "No lower state came from starting with parallel or opposed spins."]}, "run_times": {"relaxation_and_ground_state": ["The learned potential PET-OMat, first guess at the structure, which DFT may not use (40 atoms): 9 s on 4 vCPUs (Intel Xeon).", "Our DFT code, r²SCAN single point (40 atoms, 12 k-points, spin-polarised): 43 s on 4 vCPUs (AMD EPYC).", "Our DFT code, r²SCAN single point, 11 runs: from 14 s (40 atoms, 54 k-points, light settings) to 2.3 min (80 atoms, 36 k-points, spin-polarised, light settings) on 16 vCPUs, summing to 8.1 min.", "Our DFT code, r²SCAN relaxation (40 atoms, 72 k-points, 5 steps): 31 s on 16 vCPUs (AMD EPYC).", "Our DFT code, r²SCAN single point with band energies (40 atoms, 72 k-points, bands at 60 k-points): 53 s on 16 vCPUs (AMD EPYC).", "Together these used 2.6 vCPU-hours."]}}